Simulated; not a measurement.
{"material": "amorphous Ge₂₇As₆Se₄₀Te₂₇", "family": "selector and phase-change alloys", "design": {"base": "Se", "second": "As", "second_percent": 6, "third": "Ge", "third_percent": 27, "fourth": "Te", "fourth_percent": 27}, "nominal_atomic_percent": {"As": 6.0, "Ge": 27.0, "Se": 40.0, "Te": 27.0}, "method": "One cell of this glass, which learned potentials quenched from the melt and DFT then relaxed. One cell's values scatter about the glass's. The melts were cooled under a load, which was chosen to bring six trial glasses near their measured densities. So fast a quench leaves more disorder than a real glass has, and the composition may really crystallise or unmix. VASP then calculated the cells in r²SCAN+rVV10 at one k-point, without spin. A cell counts as relaxed if no force is over 0.15 eV/Å. A learned potential proposes how the ions follow a strain or a field, and directions in which it slides are pinned. That can leave one cell's modulus a fifth too high. The moduli are Voigt's averages, an upper bound. Neighbours are counted within 0.4 Å of the sum of their covalent radii but not across four-membered rings, and their means are over the atoms. The mean bond length averages each kind of bond's median. The formation energy is from the elements' crystals and molecules, whose runs had their own cutoff and k-meshes, with no correction. The electrons' responses are plain r²SCAN's. The spectrum is of independent electrons on a finer mesh, with the empty bands raised by HSE06's shift. Tauc's line is fitted where α is 100,000 to 400,000 per cm. The index is at 1550 nm, from that spectrum alone. The index leaves out the defects' absorption, below the Tauc gap or under 0.25 eV in r²SCAN. A nearly gapless cell's index can be a fifth from the others'.", "check_against_measurements": {"summary": "Against measurements on chalcogenide films and glasses, this method's mean error, and its root-mean-square error in a change, were: density 3% low and 4% (32 cases, and 1 with no value); Young's modulus 14% low and 20% (32 cases); index 7% high and 11% (18 cases); dielectric constant κ 4% high and 24% (8 cases, and 2 with no value); Tauc gap 22% low and 29% (27 cases). Over amorphous materials of all sorts, they were 1% high and 2% for 50 bond lengths, and 1% high and 13% for 53 coordination numbers. Between like materials the Tauc gap did no better than predicting no change. There were too few cases to judge dielectric constant κ. No formation energy or thermal conductivity was compared.", "properties": {"density": {"bar": "met", "least_change_taken_as_resolved": "10%"}, "Young's modulus": {"bar": "missed, with an error in a change of 20%, against a bar of 13% and 44% for predicting no change", "least_change_taken_as_resolved": "22%"}, "refractive index": {"bar": "missed, with an error in a change of 11%, against a bar of 3.5% and 22% for predicting no change", "least_change_taken_as_resolved": "13%"}, "mean bond length": {"bar": "missed, with an error in a change of 2.7% among films, against a bar of 2% and 22% for predicting no change", "least_change_taken_as_resolved": "4%"}, "mean coordination number": {"bar": "missed, with an error in a change of 13% (15% among films), against a bar of 10% and 69% for predicting no change", "least_change_taken_as_resolved": "17%"}}, "failed": {"Tauc gap, between like materials": "an error in a change of 29%, against a bar of 9% and 24% for predicting no change"}}, "atoms_in_the_cell": {"As": 6, "Ge": 27, "Se": 40, "Te": 27}, "density_g_per_cm3": 4.718, "youngs_modulus_gpa": 18.716, "mean_coordination": 2.6, "mean_bond_length_angstrom": 2.495, "formation_energy_ev_per_atom": -0.09, "bulk_modulus_gpa": 14.953, "shear_modulus_gpa": 7.246, "failures": [], "structure_from_the_learned_potential": {"cubic_cell_side_angstrom": 14.635, "positions_angstrom": {"As": [[10.261, 11.974, 8.373], [10.935, 9.862, 13.452], [4.895, 8.515, 0.78], [13.151, 14.275, 12.246], [5.457, 2.342, 2.616], [1.558, 9.201, 13.359]], "Ge": [[9.053, 3.335, 4.313], [2.678, 6.674, 9.064], [0.44, 2.477, 2.025], [8.707, 3.885, 0.656], [6.618, 11.391, 8.198], [14.199, 2.747, 9.751], [5.45, 4.599, 10.276], [11.613, 6.477, 14.312], [8.068, 12.486, 11.124], [7.83, 0.49, 13.92], [12.836, 0.454, 2.754], [5.3, 7.298, 11.782], [13.888, 13.213, 8.262], [10.655, 7.075, 10.937], [14.346, 13.21, 5.71], [0.215, 7.605, 1.108], [10.122, 5.018, 7.289], [0.927, 14.031, 11.68], [5.14, 13.725, 1.09], [5.908, 10.999, 3.554], [0.954, 2.424, 13.051], [14.132, 8.815, 4.433], [5.938, 2.81, 6.18], [9.116, 10.617, 5.466], [0.272, 2.032, 5.699], [10.886, 13.198, 0.058], [0.47, 7.797, 7.134]], "Se": [[9.345, 11.407, 14.423], [7.826, 5.882, 1.389], [13.388, 1.691, 13.45], [6.15, 8.807, 13.379], [8.057, 9.636, 7.372], [7.849, 5.572, 6.931], [0.291, 6.952, 9.351], [10.906, 12.077, 6.072], [12.684, 2.714, 2.008], [13.059, 12.601, 13.953], [7.169, 2.786, 13.828], [1.651, 0.141, 6.003], [2.498, 0.644, 12.898], [10.16, 0.458, 13.42], [6.481, 14.162, 12.212], [1.4, 8.215, 3.069], [4.032, 1.19, 1.019], [1.037, 3.912, 11.222], [9.971, 8.088, 0.149], [8.261, 1.719, 5.758], [3.639, 4.516, 8.776], [1.82, 6.912, 14.137], [10.998, 13.617, 2.406], [6.758, 9.683, 1.756], [13.092, 6.058, 1.518], [0.156, 10.044, 6.389], [2.758, 7.302, 6.773], [14.155, 9.58, 0.018], [3.519, 8.325, 10.573], [7.754, 12.233, 4.384], [12.68, 6.832, 12.23], [4.557, 1.486, 4.581], [4.306, 12.69, 3.033], [6.155, 11.021, 10.478], [10.642, 4.291, 13.839], [4.743, 5.116, 12.512], [13.631, 6.769, 5.583], [9.389, 2.275, 2.231], [1.526, 3.711, 0.296], [7.468, 14.065, 1.38]], "Te": [[4.201, 4.731, 2.051], [12.258, 9.99, 3.068], [8.853, 5.349, 11.787], [11.391, 6.997, 8.44], [11.579, 14.042, 9.205], [12.58, 0.738, 5.383], [7.852, 5.755, 4.153], [14.365, 11.06, 9.774], [2.046, 11.808, 11.079], [10.421, 2.581, 8.245], [0.923, 0.443, 9.271], [14.614, 3.91, 7.481], [4.998, 5.8, 4.391], [9.74, 9.501, 11.131], [3.041, 10.515, 0.578], [11.196, 4.665, 4.908], [8.079, 13.574, 8.401], [7.033, 6.75, 9.865], [1.378, 3.701, 4.063], [4.307, 11.6, 6.966], [10.124, 8.631, 4.096], [4.645, 9.517, 5.254], [6.822, 2.466, 9.927], [5.093, 1.181, 8.25], [0.622, 14.522, 2.031], [11.744, 3.101, 10.561], [4.719, 12.243, 13.59]]}}, "structure_relaxed_by_dft": {"cubic_cell_side_angstrom": 14.695, "positions_angstrom": {"As": [[10.435, 12.054, 8.456], [10.946, 9.85, 13.475], [4.862, 8.612, 0.924], [13.145, 14.422, 12.172], [5.544, 2.379, 2.705], [1.823, 9.255, 13.527]], "Ge": [[9.163, 3.337, 4.321], [2.586, 6.59, 9.077], [0.498, 2.452, 2.021], [8.873, 3.902, 0.622], [6.715, 11.489, 8.259], [14.074, 2.43, 9.878], [5.426, 4.688, 10.315], [11.604, 6.516, 14.309], [8.089, 12.55, 11.267], [7.851, 0.535, 13.954], [12.926, 0.391, 2.717], [5.023, 7.368, 11.861], [14.138, 13.229, 8.308], [10.683, 7.154, 10.788], [14.425, 13.149, 5.72], [0.237, 7.735, 1.107], [10.264, 5.124, 7.283], [0.871, 14.121, 11.686], [5.2, 13.839, 1.143], [6.014, 11.071, 3.598], [0.878, 2.471, 13.102], [14.111, 8.917, 4.464], [6.161, 2.802, 6.279], [9.204, 10.622, 5.531], [0.248, 1.958, 5.756], [10.928, 13.263, 14.65], [0.429, 7.746, 7.102]], "Se": [[9.379, 11.457, 14.447], [7.874, 5.841, 1.409], [13.355, 1.72, 13.472], [5.899, 8.901, 13.462], [8.104, 9.692, 7.443], [7.977, 5.687, 6.973], [0.173, 6.777, 9.254], [11.038, 12.019, 6.13], [12.797, 2.66, 2.043], [13.069, 12.67, 13.857], [7.298, 2.842, 13.824], [1.644, 0.029, 5.902], [2.381, 0.626, 13.032], [10.162, 0.466, 13.401], [6.47, 14.224, 12.289], [1.344, 8.526, 3.073], [4.103, 1.252, 1.088], [0.977, 3.793, 11.19], [9.909, 8.079, 0.094], [8.432, 1.659, 5.728], [3.609, 4.447, 8.824], [2.009, 6.966, 14.414], [11.074, 13.638, 2.322], [6.804, 9.775, 1.751], [13.187, 6.188, 1.431], [0.007, 10.034, 6.518], [2.753, 7.344, 6.82], [14.324, 9.605, 14.471], [3.085, 8.236, 10.75], [7.892, 12.27, 4.422], [12.64, 7.023, 12.232], [4.658, 1.534, 4.688], [4.433, 12.809, 3.129], [6.158, 11.108, 10.507], [10.935, 4.255, 14.146], [4.712, 5.135, 12.574], [13.749, 6.762, 5.423], [9.378, 2.258, 2.246], [1.528, 3.75, 0.295], [7.538, 14.137, 1.355]], "Te": [[4.265, 4.739, 2.116], [12.232, 10.057, 3.066], [9.06, 5.13, 10.96], [11.522, 7.234, 8.317], [11.777, 14.228, 9.072], [12.638, 0.581, 5.362], [7.915, 5.748, 4.181], [14.301, 11.049, 9.874], [1.739, 11.696, 11.514], [10.575, 2.709, 8.269], [1.252, 0.241, 9.241], [14.675, 3.735, 7.598], [5.033, 5.845, 4.443], [9.623, 9.503, 11.222], [3.053, 10.697, 0.81], [11.324, 4.636, 4.898], [8.249, 13.635, 8.49], [6.692, 7.023, 9.903], [1.429, 3.596, 4.116], [4.45, 11.776, 6.982], [10.138, 8.652, 4.096], [4.721, 9.634, 5.316], [6.754, 2.482, 10.181], [5.241, 1.178, 8.29], [0.634, 14.542, 1.92], [11.323, 3.378, 10.842], [4.646, 12.315, 13.776]]}}, "run_times": ["melt and quench on a learned NEP in LAMMPS, and an anneal on PET-MAD-S 1.6, 6 runs (100 atoms): 1,084 to 1,138 s each on 4 vCPUs (AMD EPYC).", "r²SCAN+rVV10 relaxation in VASP, 6 runs (100 atoms): 675 to 2,624 s each on 16 vCPUs (AMD EPYC).", "r²SCAN response to a field in VASP, 3 runs (100 atoms): 2,309 to 3,761 s each on 16 vCPUs (AMD EPYC).", "r²SCAN+rVV10 force constants in VASP, 3 runs (100 atoms): 563 to 852 s each on 16 vCPUs (AMD EPYC).", "r²SCAN+rVV10 elastic constants in VASP, 6 runs (100 atoms): 961 to 1,657 s each on 16 vCPUs (AMD EPYC, Intel Xeon).", "HSE06 levels in VASP, 4 runs (100 atoms): 180 to 243 s each on 16 vCPUs (AMD EPYC).", "r²SCAN optical spectrum in VASP, 4 runs (100 atoms): 615 to 1,044 s each on 16 vCPUs (AMD EPYC).", "r²SCAN response to a field in VASP, with no result: 7,709 s on 16 vCPUs (AMD EPYC)."]}